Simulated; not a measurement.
{"formula": "Y4BiAs2Te", "space_group": "P2/m", "property": "electric field gradients and quadrupole couplings", "method": {"name": "r²SCAN+rVV10", "program": "dft", "known_error": "In our tests on 74 crystals, 83 quadrupole couplings of various elements lay typically 10% from the measured ones, and within 25% four times in five, though small ones can be far off."}, "notes": ["The gradients are for atoms at rest. Vzz is the tensor's principal value of largest size. A coupling is the size of eQVzz/h, for the isotope's tabulated quadrupole moment Q (Stone, IAEA, INDC(NDS)-0833, 2021, and for Bi arXiv:2503.19488). A site's number counts its element's sites in the structure's order. The gradients are calculated with harder PAW data than usual, which can change the gradients at elements other than Bi by about a tenth.", "Spin–orbit coupling is left out, which can move the gradients at and beside Bi and Te. In our tests it moved some heavy elements' by next to nothing, and Bi's in Bi₂Se₃ by over half."], "caution": "Some of these results are doubtful; see the notes after them.", "structure": {"cell": {"a": 7.31, "b": 4.22, "c": 7.436, "beta": 109.11}, "sites": [["Y", "2m", 0.2388, 0, 0.7232], ["Y", "2n", 0.2564, 0.5, 0.2745], ["Bi", "1a", 0, 0, 0], ["As", "1f", 0, 0.5, 0.5], ["As", "1g", 0.5, 0, 0.5], ["Te", "1e", 0.5, 0.5, 0]], "relaxed_in": "r²SCAN+rVV10", "starting_structure": "a calculated one from the Alexandria database"}, "values": {"sites": {"Y1": {"Vzz_1e21_V_per_m2": -2.08, "asymmetry": 0.2}, "Y2": {"Vzz_1e21_V_per_m2": 2.09, "asymmetry": 0.03}, "Bi": {"Vzz_1e21_V_per_m2": 1.97, "asymmetry": 0.65, "Vzz_axis": "at 25° to its shortest bond (to Y)", "isotope": "209Bi", "quadrupole_coupling_size_MHz": 20.1, "highest_NQR_line_MHz": 3.23}, "As1": {"Vzz_1e21_V_per_m2": 0.73, "asymmetry": 0.96, "isotope": "75As", "quadrupole_coupling_size_MHz": 5.46, "highest_NQR_line_MHz": 3.12}, "As2": {"Vzz_1e21_V_per_m2": -0.83, "asymmetry": 0.39, "isotope": "75As", "quadrupole_coupling_size_MHz": 6.21, "highest_NQR_line_MHz": 3.18}, "Te": {"Vzz_1e21_V_per_m2": 3.77, "asymmetry": 0.75}}}, "ground_state": {"method": "r²SCAN+rVV10", "program": "dft", "energy_above_hull_meV_per_atom": 15, "magnetic_order": "none"}, "notes_on_the_results": {"notes": ["At Bi, a coarser mesh of k-points changes the gradient by 12%.", "By Löwdin's projections, Bi's p orbital along the axis of Vzz holds 1.33 electrons, and the two across it 1.32 each on average. These counts move charge from anions to cations, so they compare only between sites with like neighbours, and to about 0.03 electron. In our tests an imbalance of under 0.2 electron followed the gradient poorly.", "At Y1, Y2, As1, As2 and Te, a coarser mesh of k-points may change the gradient by up to a quarter, or by 0.04 × 10²¹ V/m² where it is small.", "Where the asymmetry is near 1, Vzz's sign and axis say little."]}, "run_times": {"this_property": ["r²SCAN+rVV10 single point with electric field gradients, 2 runs (8 atoms, 800 eV cutoff): 42 s (864 k-points) and 88 s (1,760 k-points) on 16 vCPUs (AMD EPYC).", "r²SCAN+rVV10 single point (8 atoms, 384 k-points): 15 s on 16 vCPUs (AMD EPYC).", "Together these used 39 vCPU-minutes."]}}